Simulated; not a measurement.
{"material": "amorphous C₃₆Si₂₉H₂₆N₉ at 1.934 g/cm³", "family": "covalent amorphous films", "design": {"base": "C", "second": "Si", "second_percent": 29, "third": "N", "third_percent": 9, "fourth": "H", "fourth_percent": 26, "packing": 77}, "nominal_atomic_percent": {"C": 36.0, "H": 26.0, "N": 9.0, "Si": 29.0}, "method": "One cell of this glass, which learned potentials quenched from the melt and DFT then relaxed. One cell's values scatter about the glass's. Springs hindered gas molecules from forming while it was hot, and where there is Si they also hinder any O from bonding to C or H. The density is an input. So fast a quench leaves far more dangling bonds than a real film has, and the composition may really crystallise or unmix. VASP then calculated the cells in r²SCAN+rVV10 at one k-point, without spin. A cell counts as relaxed if no force is over 0.15 eV/Å. A learned potential proposes how the ions follow a strain or a field, and directions in which it slides are pinned. That can leave one cell's modulus a fifth too high. The moduli are Voigt's averages, an upper bound. Neighbours are counted within 0.4 Å of the sum of their covalent radii but not across four-membered rings, and their means are over the atoms other than hydrogen. The mean bond length averages each kind of bond's median, and leaves out bonds to hydrogen. The formation energy is from the elements' crystals and molecules, whose runs had their own cutoff and k-meshes, with no correction. The electrons' responses are plain r²SCAN's. The spectrum is of independent electrons on a finer mesh, with the empty bands raised by HSE06's shift. The index is at 633 nm, from ε∞ in a finite field, with that spectrum's dispersion. A defect's absorption can pull a cell's index below √ε∞.", "check_against_measurements": {"summary": "Against measurements on deposited films, at their measured densities, this method's mean error, and its root-mean-square error in a change, were: Young's modulus 15% high and 31% (9 cases, and 4 with no value); index 31% high and 76% (10 cases, and 7 with no value); dielectric constant κ 4% low and 23% (13 cases, and 1 with no value). Over amorphous materials of all sorts, they were 1% high and 2% for 50 bond lengths, and 1% high and 13% for 53 coordination numbers. The index did no better than predicting no change. No formation energy or thermal conductivity was compared.", "properties": {"Young's modulus": {"bar": "missed, with an error in a change of 31%, against a bar of 22% and 143% for predicting no change", "least_change_taken_as_resolved": "37%"}, "dielectric constant κ": {"bar": "missed, with an error in a change of 23%, against a bar of 15% and 40% for predicting no change", "least_change_taken_as_resolved": "27%"}, "mean bond length": {"bar": "missed, with an error in a change of 2.7% among films, against a bar of 2% and 22% for predicting no change", "least_change_taken_as_resolved": "4%"}, "mean coordination number": {"bar": "missed, with an error in a change of 13% (15% among films), against a bar of 10% and 69% for predicting no change", "least_change_taken_as_resolved": "17%"}}, "failed": {"refractive index": "an error in a change of 76%, against a bar of 3.5% and 18% for predicting no change"}}, "atoms_in_the_cell": {"C": 45, "H": 33, "N": 11, "Si": 36}, "density_g_per_cm3": 1.934, "youngs_modulus_gpa": 87.491, "mean_coordination": 3.663, "mean_bond_length_angstrom": 1.831, "formation_energy_ev_per_atom": 0.045, "pressure_gpa": -2.589, "bulk_modulus_gpa": 49.31, "shear_modulus_gpa": 36.325, "hse06_gap_between_levels_at_gamma_ev": 0.232, "failures": ["It gave no response to a field. Its gap in r²SCAN is under 0.25 eV, which is too narrow for a finite field."], "structure_from_the_learned_potential": {"cubic_cell_side_angstrom": 11.429, "positions_angstrom": {"C": [[4.392, 7.583, 4.659], [11.354, 10.464, 11.377], [0.844, 6.523, 8.871], [4.491, 3.604, 9.384], [11.312, 5.521, 3.906], [9.3, 2.125, 8.853], [6.859, 10.826, 9.507], [7.813, 3.652, 1.732], [2.935, 4.564, 0.557], [7.829, 8.67, 7.438], [7.963, 5.366, 5.256], [6.144, 6.184, 6.749], [4.952, 2.685, 1.952], [6.137, 3.268, 4.619], [6.839, 2.36, 10.603], [5.271, 1.929, 4.847], [10.058, 4.864, 7.648], [9.937, 10.756, 6.751], [7.046, 3.794, 7.503], [10.714, 4.596, 4.987], [3.014, 3.364, 6.956], [1.109, 8.53, 3.98], [2.744, 3.784, 3.808], [9.833, 1.944, 3.241], [9.878, 7.591, 5.85], [5.838, 4.732, 6.868], [3.568, 6.214, 8.232], [5.234, 10.717, 7.075], [7.806, 9.578, 4.569], [2.504, 0.973, 9.023], [11.138, 1.607, 3.009], [1.677, 4.015, 7.18], [7.76, 7.163, 1.231], [3.884, 10.693, 7.232], [6.991, 6.47, 5.606], [3.224, 9.614, 10.313], [1.116, 7.816, 11.408], [4.939, 7.832, 0.645], [8.579, 4.735, 10.261], [3.567, 6.406, 9.81], [7.775, 0.966, 6.307], [9.523, 5.595, 10.291], [1.591, 6.501, 5.74], [5.314, 4.375, 5.358], [6.91, 0.873, 2.011]], "H": [[1.604, 7.933, 0.952], [10.87, 5.417, 2.911], [0.27, 1.706, 10.773], [8.379, 9.482, 3.646], [1.125, 9.436, 4.594], [4.467, 0.032, 2.949], [7.135, 11.235, 1.907], [4.792, 0.637, 0.095], [7.746, 7.708, 7.969], [10.34, 2.332, 9.16], [7.989, 7.618, 0.265], [5.986, 11.375, 9.907], [5.383, 8.769, 1.0], [9.965, 7.633, 8.565], [3.329, 11.359, 6.554], [7.77, 7.958, 1.982], [4.783, 8.275, 3.895], [0.369, 10.373, 8.465], [11.131, 9.954, 0.892], [10.544, 10.149, 10.7], [6.767, 9.81, 4.323], [2.414, 1.138, 10.1], [3.961, 7.803, 1.147], [8.256, 5.433, 4.197], [8.58, 4.373, 2.029], [0.062, 7.602, 0.19], [8.573, 6.479, 1.472], [4.073, 9.037, 6.091], [1.522, 1.197, 8.592], [1.266, 0.897, 1.998], [0.93, 7.617, 8.74], [0.432, 1.741, 3.815], [0.902, 8.791, 2.944]], "N": [[5.779, 5.584, 2.782], [1.789, 5.086, 0.284], [5.318, 8.344, 8.783], [5.266, 1.699, 7.856], [10.536, 2.247, 6.283], [5.912, 5.111, 0.035], [1.164, 9.849, 8.82], [4.562, 8.16, 5.994], [0.289, 1.124, 1.885], [8.059, 11.186, 9.755], [9.35, 1.35, 0.411]], "Si": [[6.238, 3.866, 2.758], [3.368, 3.588, 2.151], [8.682, 3.92, 8.438], [3.663, 2.213, 8.33], [6.352, 9.591, 8.18], [4.347, 4.899, 10.689], [8.413, 1.365, 10.351], [5.487, 6.035, 4.452], [7.681, 3.477, 5.626], [5.353, 1.218, 3.12], [1.71, 5.276, 4.126], [4.246, 4.56, 7.832], [7.989, 8.071, 5.667], [6.076, 2.795, 8.887], [1.805, 6.379, 10.471], [9.668, 9.032, 7.216], [11.018, 0.826, 0.308], [5.941, 0.957, 6.42], [0.037, 7.228, 4.853], [6.049, 6.425, 1.198], [2.544, 7.351, 4.357], [1.395, 9.482, 10.548], [4.287, 8.161, 10.247], [7.257, 4.01, 11.388], [2.807, 10.513, 8.799], [9.608, 5.674, 6.051], [4.871, 7.302, 7.471], [11.375, 3.759, 6.66], [9.76, 2.931, 4.83], [10.512, 6.183, 8.848], [3.812, 3.228, 5.228], [5.785, 1.61, 0.603], [1.861, 5.862, 7.458], [8.515, 10.927, 5.663], [8.531, 1.898, 1.902], [9.467, 1.15, 7.189]]}}, "structure_relaxed_by_dft": {"cubic_cell_side_angstrom": 11.429, "positions_angstrom": {"C": [[4.421, 7.595, 4.651], [11.365, 10.467, 11.335], [0.867, 6.519, 8.881], [4.469, 3.605, 9.391], [11.318, 5.521, 3.891], [9.3, 2.136, 8.85], [6.875, 10.848, 9.492], [7.811, 3.632, 1.746], [2.939, 4.555, 0.553], [7.856, 8.689, 7.457], [7.958, 5.336, 5.269], [6.183, 6.175, 6.774], [4.957, 2.658, 1.93], [6.101, 3.246, 4.625], [6.846, 2.368, 10.601], [5.242, 1.906, 4.827], [10.066, 4.885, 7.658], [9.847, 10.805, 6.713], [7.052, 3.81, 7.52], [10.708, 4.599, 4.98], [2.979, 3.405, 6.956], [1.131, 8.58, 4.009], [2.767, 3.807, 3.775], [9.796, 1.89, 3.266], [9.877, 7.606, 5.842], [5.854, 4.729, 6.881], [3.58, 6.236, 8.223], [5.264, 10.715, 7.035], [7.758, 9.629, 4.548], [2.469, 0.962, 8.972], [11.094, 1.464, 3.088], [1.669, 4.062, 7.138], [7.759, 7.168, 1.297], [3.905, 10.716, 7.212], [7.0, 6.46, 5.606], [3.254, 9.65, 10.31], [1.138, 7.821, 11.415], [4.923, 7.814, 0.653], [8.609, 4.714, 10.293], [3.602, 6.435, 9.819], [7.768, 1.124, 6.236], [9.603, 5.536, 10.375], [1.617, 6.509, 5.704], [5.296, 4.387, 5.372], [6.894, 0.838, 1.994]], "H": [[1.597, 7.929, 0.979], [10.861, 5.416, 2.9], [0.316, 1.765, 10.9], [8.297, 9.525, 3.6], [1.16, 9.43, 4.709], [4.421, 0.018, 2.901], [7.142, 11.204, 1.879], [4.786, 0.633, 0.043], [7.796, 7.724, 7.989], [10.343, 2.349, 9.152], [7.981, 7.725, 0.38], [6.008, 11.415, 9.889], [5.305, 8.756, 1.075], [9.904, 7.546, 8.677], [3.351, 11.411, 6.548], [7.762, 7.885, 2.128], [4.849, 8.266, 3.879], [0.374, 10.335, 8.474], [11.094, 9.931, 0.83], [10.588, 10.159, 10.611], [6.704, 9.845, 4.329], [2.33, 1.124, 10.048], [3.919, 7.709, 1.102], [8.25, 5.377, 4.202], [8.581, 4.349, 2.06], [0.075, 7.596, 0.164], [8.579, 6.465, 1.464], [4.192, 9.096, 6.069], [1.505, 1.179, 8.489], [1.197, 0.653, 2.1], [0.94, 7.624, 8.779], [0.368, 1.542, 3.924], [0.914, 8.938, 3.0]], "N": [[5.767, 5.559, 2.776], [1.787, 5.045, 0.24], [5.353, 8.347, 8.796], [5.254, 1.739, 7.82], [10.521, 2.267, 6.281], [5.931, 5.122, 0.023], [1.178, 9.808, 8.812], [4.62, 8.181, 5.984], [0.238, 0.955, 1.97], [8.075, 11.206, 9.751], [9.347, 1.328, 0.413]], "Si": [[6.227, 3.837, 2.758], [3.369, 3.556, 2.13], [8.687, 3.942, 8.455], [3.647, 2.215, 8.332], [6.363, 9.609, 8.178], [4.361, 4.916, 10.687], [8.429, 1.383, 10.349], [5.476, 6.02, 4.438], [7.658, 3.415, 5.647], [5.333, 1.187, 3.095], [1.738, 5.316, 4.049], [4.248, 4.571, 7.832], [7.948, 8.091, 5.645], [6.067, 2.803, 8.897], [1.836, 6.391, 10.467], [9.648, 9.069, 7.117], [11.018, 0.809, 0.346], [5.924, 0.968, 6.396], [0.05, 7.232, 4.82], [6.051, 6.42, 1.206], [2.573, 7.375, 4.308], [1.431, 9.483, 10.559], [4.306, 8.185, 10.254], [7.276, 4.011, 11.4], [2.819, 10.501, 8.772], [9.597, 5.681, 6.049], [4.89, 7.318, 7.478], [11.332, 3.789, 6.632], [9.747, 2.924, 4.813], [10.535, 6.169, 8.903], [3.805, 3.221, 5.196], [5.785, 1.596, 0.573], [1.879, 5.944, 7.434], [8.489, 11.042, 5.562], [8.512, 1.873, 1.901], [9.438, 1.19, 7.194]]}}, "run_times": ["melt and quenches on learned NEPs in LAMMPS, and an anneal on PET-MAD-S 1.6, 6 runs (120 to 125 atoms): 3,847 to 4,624 s each on 4 vCPUs (Intel Xeon).", "r²SCAN+rVV10 relaxation in VASP, 6 runs (120 to 125 atoms): 338 to 1,102 s each on 16 vCPUs (AMD EPYC, Intel Xeon).", "r²SCAN response to a field in VASP, 2 runs (120 to 121 atoms): 1,361 to 1,588 s each on 16 vCPUs (AMD EPYC).", "r²SCAN response to a field in VASP (again, by damped steps, as the Born charges had missed their sum rule), 2 runs (120 to 121 atoms): 1,762 to 10,618 s each on 16 vCPUs (AMD EPYC, Intel Xeon).", "r²SCAN+rVV10 force constants in VASP, 2 runs (120 to 121 atoms): 735 to 749 s each on 16 vCPUs (AMD EPYC, Intel Xeon).", "r²SCAN+rVV10 elastic constants in VASP, 6 runs (120 to 125 atoms): 908 to 1,532 s each on 16 vCPUs (AMD EPYC, Intel Xeon).", "HSE06 levels in VASP, 4 runs (120 to 125 atoms): 110 to 1,088 s each on 16 vCPUs (AMD EPYC, Intel Xeon).", "r²SCAN optical spectrum in VASP, 4 runs (120 to 125 atoms): 469 to 959 s each on 16 vCPUs (AMD EPYC).", "r²SCAN response to a field in VASP, with no result, 2 runs: 86 to 92 s each on 16 vCPUs (AMD EPYC)."]}